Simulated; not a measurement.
{"material": "amorphous Si₆₅H₁₉N₁₆ at 2.004 g/cm³", "nominal_atomic_percent": {"H": 19.0, "N": 16.0, "Si": 65.0}, "how_its_cells_were_made": "Learned potentials (NEPs) cooled 6 melts of about 114 atoms (starting temperature 3000 to 3400 K) at 6.5 to 28 K/ps, at the stated density. Of several coolings of each, the amorphous one of lowest energy was annealed by the learned potential PET-MAD. The amorphous ones were 6 from NEP89. VASP, in r²SCAN+rVV10 without spin, then relaxed each glass's atoms at 0 K. Springs hindered gas molecules from forming while it was hot. The density is an input. So fast a quench leaves far more dangling bonds than a real film has, and the composition may really crystallise or unmix.", "cell": "Number 6 of 6. One cell's values scatter about the glass's.", "atoms_in_the_cell": {"H": 21, "N": 19, "Si": 74}, "structure": {"method": "A learned potential's quench, last relaxed in r²SCAN+rVV10 by our DFT code.", "cubic_cell_side_angstrom": 12.515, "positions_angstrom": {"H": [[8.9, 7.15, 10.0], [7.39, 5.25, 9.33], [5.66, 12.16, 3.94], [3.42, 9.81, 9.77], [7.98, 8.94, 1.69], [10.15, 6.0, 8.73], [8.64, 7.33, 7.48], [4.02, 7.07, 2.95], [9.77, 11.31, 3.31], [0.66, 8.79, 1.43], [10.71, 5.1, 12.28], [3.82, 7.7, 5.89], [11.2, 8.92, 0.06], [2.28, 7.41, 10.72], [2.92, 9.1, 0.07], [10.25, 9.15, 2.86], [5.23, 10.52, 8.14], [12.21, 7.03, 2.7], [9.69, 9.45, 0.45], [6.11, 7.83, 8.03], [10.35, 7.88, 9.62]], "N": [[11.95, 10.21, 4.53], [5.07, 9.81, 5.01], [0.29, 11.64, 0.22], [0.49, 9.58, 2.07], [1.47, 11.75, 3.26], [6.95, 11.79, 6.16], [2.99, 0.17, 8.47], [10.34, 8.22, 5.69], [4.07, 12.37, 5.92], [9.66, 10.89, 6.42], [12.18, 7.61, 3.55], [2.07, 9.17, 4.73], [0.38, 6.83, 5.71], [7.79, 10.12, 8.43], [1.34, 11.41, 6.26], [10.68, 9.68, 0.49], [9.42, 8.02, 9.97], [7.65, 9.09, 5.77], [3.41, 10.0, 7.16]], "Si": [[7.27, 6.26, 4.75], [6.79, 0.02, 12.34], [1.27, 11.03, 1.64], [9.88, 0.08, 6.87], [2.24, 4.73, 7.56], [12.23, 1.69, 8.86], [3.59, 9.15, 5.64], [4.9, 3.49, 9.18], [7.86, 0.84, 6.03], [3.18, 10.57, 0.25], [6.51, 4.83, 10.49], [2.86, 6.21, 11.44], [1.91, 0.93, 3.54], [0.96, 8.38, 8.46], [5.45, 11.52, 5.27], [4.51, 5.19, 7.6], [0.55, 4.09, 1.34], [10.14, 4.91, 4.56], [10.08, 0.61, 9.17], [4.87, 7.26, 8.65], [11.74, 3.68, 3.32], [6.47, 8.82, 4.51], [12.23, 3.8, 9.93], [6.2, 4.48, 6.09], [2.73, 6.29, 2.97], [7.99, 10.48, 6.73], [11.41, 3.78, 12.17], [7.67, 3.11, 11.58], [5.69, 10.53, 0.43], [8.67, 7.71, 6.05], [2.93, 11.66, 7.02], [3.1, 4.09, 3.76], [2.03, 4.43, 9.92], [11.52, 1.69, 6.56], [2.35, 2.66, 1.96], [9.55, 2.48, 0.37], [3.14, 2.51, 10.74], [6.34, 0.24, 10.01], [0.31, 10.35, 7.33], [1.12, 10.69, 4.66], [10.48, 11.05, 10.18], [3.21, 8.96, 8.56], [1.48, 6.27, 0.93], [6.11, 2.18, 0.59], [1.41, 11.48, 11.32], [11.16, 5.05, 8.2], [9.61, 2.84, 2.72], [4.35, 1.16, 9.12], [6.39, 9.16, 11.09], [10.98, 9.86, 5.97], [3.66, 1.4, 5.11], [0.14, 10.26, 9.66], [8.54, 11.81, 2.62], [11.31, 6.95, 5.01], [6.84, 2.97, 2.76], [7.06, 9.91, 2.37], [5.25, 6.84, 10.93], [11.68, 9.28, 3.11], [8.16, 1.28, 3.74], [5.16, 3.15, 4.39], [1.78, 0.71, 9.69], [0.33, 2.21, 4.75], [7.76, 2.9, 7.26], [8.02, 1.86, 9.51], [1.34, 7.57, 4.42], [2.18, 3.18, 5.78], [8.64, 9.53, 9.88], [0.53, 6.31, 7.37], [8.32, 5.17, 2.84], [9.17, 0.11, 0.5], [3.99, 3.12, 0.32], [6.26, 10.56, 9.18], [10.03, 3.62, 6.64], [11.06, 11.28, 12.41]]}}, "density": {"method": "It's an input.", "g_per_cm3": 2.0}, "pressure": {"method": "The static pressure at that density, in r²SCAN+rVV10 by our DFT code.", "known_error": "It was within 1.5 GPa of VASP's in 19 films. It depends on the quench, and isn't a prediction of a deposited film's stress.", "gpa": -3.5}, "thermal_conductivity": {"method": "Calculated by the harmonic theory of Allen and Feldman, in r²SCAN+rVV10 without spin, by our plane-wave PAW DFT code. That relaxed the cell's atoms again at its volume, to 0.003 eV/Å, and found its force constants by perturbation theory, at 500 eV and the k-point (¼, ¼, ¼). They were interpolated to 4×4×4 wavevectors, with the long-ranged forces of the Born charges. A mode's diffusivity sums its couplings to the others by the heat flux, and we gave that sum's delta function a Gaussian's standard deviation of 1.2 meV, which is four spacings of the lower half of the modes. The modes have Bose–Einstein statistics, and the structure is frozen at every temperature. Anharmonicity, the long free paths of sound waves, any electrons' heat and a film's interfaces are left out.", "known_error": "It failed its check, and can read far too low. For 17 films of silicon nitride, silicon and carbon at room temperature, it gave a median 0.7 of the measured value, and 0.4 to 1.0 for eight in ten. It told them apart no better than one constant does. Hydrogenated silicon came out at a third of the measured value, and a bulk diamond-like carbon at under a tenth. Three carbon films read 0.8 to 1.5 at room temperature, and 0.4 to 0.9 at 100 K.", "cautions": ["Some of these results are doubtful; see the notes after them."], "at_300_k_w_per_m_k": 0.609, "along_x_y_and_z_at_300_k_w_per_m_k": [0.697, 0.543, 0.587], "by_temperature_w_per_m_k": {"100 K": 0.352, "150 K": 0.469, "200 K": 0.538, "250 K": 0.581, "300 K": 0.609, "400 K": 0.641, "500 K": 0.658, "600 K": 0.668}, "notes_on_the_results": {"cautions": ["In this cell, halving or doubling the Gaussian changes the value at 100 K by 14%."]}}, "dielectric_response": {"method": "Perturbation theory in r²SCAN+rVV10 by our DFT code, on a shifted 2×2×2 mesh, with the ions' part from the harmonic modes at Γ. One soft mode can dominate that part in a cell.", "known_error": "These weren't checked against measurements, and defect levels in a quenched cell's gap can inflate them. In 16 cells the electronic constant was a median 7% above that of a method in VASP, and the static one 11%.", "electronic_dielectric_constant": 10.1, "static_dielectric_constant": 12.2, "mean_born_charges_e": {"H": -0.27, "N": -2.97, "Si": 0.84}}, "run_times": ["r²SCAN+rVV10 relaxation, perturbation theory with a field and Allen–Feldman sums in our DFT code (114 atoms): 1,777 s on 16 vCPUs (AMD EPYC)."]}